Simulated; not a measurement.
{"formula": "Zn2Ge2AsP3", "space_group": "C2", "property": "elastic stiffness", "method": {"name": "r²SCAN, from the stresses under strains of about 1% with the atoms relaxed, at 0 K", "program": "dft", "known_error": "In our tests of r²SCAN on semiconductors and insulators without moments, the bulk modulus was typically 6% from the measured one (167 crystals), and the shear modulus 4%, mostly too high (57)."}, "notes": ["The constants are the independent ones, in Voigt's notation, with x along a and y in the plane of a and b.", "The first three moduli are a polycrystal's, as Hill's means of Reuss's and Voigt's bounds, and they give the sound speeds and the Debye temperature. The hydrostatic bulk modulus is a single crystal's, in the limit of zero pressure. The minimum conductivity is Cahill's estimate of what vibrations alone would carry in the same solid fully disordered, at high temperature, and isn't the crystal's.", "An elastically stable crystal can still have unstable vibrations.", "The remaining notes are on the crystal's structure and ground state.", "The gap in r²SCAN is typically 20 to 30% too narrow, by our tests."], "structure": {"cell": {"a": 12.141, "b": 5.493, "c": 5.511, "beta": 116.75}, "sites": [["Zn", "4c", 0.1291, 0, 0.87], ["Ge", "4c", 0.1264, 0.5134, 0.3812], ["As", "2a", 0, 0.2565, 0], ["P", "2b", 0, 0.7553, 0.5], ["P", "4c", 0.2501, 0.2593, 0.7442]], "relaxed_in": "r²SCAN", "starting_structure": "a calculated one from the Open Quantum Materials Database"}, "values": {"bulk_modulus_GPa": 80.6, "shear_modulus_GPa": 52.3, "young_modulus_GPa": 129, "poisson_ratio": 0.23, "elastically_stable": true, "elastic_constants_GPa": {"C11": 150, "C12": 56.6, "C13": 36.5, "C22": 129, "C23": 55.9, "C33": 149, "C44": 65.9, "C55": 47.0, "C66": 67.3, "C15": -15.4, "C25": 0.9, "C35": 14.8, "C46": 0.1}, "density_g_per_cm3": 4.49, "hydrostatic_bulk_modulus_GPa": 80.6, "bulk_modulus_bounds_GPa": [80.6, 80.6], "shear_modulus_bounds_GPa": [49.9, 54.6], "universal_anisotropy_index": 0.47, "bulk_over_shear_modulus": 1.54, "young_moduli_along_x_y_z_GPa": [117, 94.6, 118], "linear_compressibilities_along_x_y_z_per_TPa": [4.08, 4.18, 4.14], "longitudinal_sound_speed_km_per_s": 5.79, "transverse_sound_speed_km_per_s": 3.41, "mean_sound_speed_km_per_s": 3.78, "debye_temperature_K": 411, "minimum_lattice_thermal_conductivity_W_per_m_K": 0.94}, "ground_state": {"method": "r²SCAN", "program": "dft", "energy_above_hull_meV_per_atom": 4, "magnetic_order": "none"}, "run_times": {"this_property": ["r²SCAN relaxation in a fixed cell for the elastic constants, 8 runs (8 atoms, 128 k-points): from 16 s to 30 s (both of those: 4 steps) on 16 vCPUs, summing to 3.1 min."]}}